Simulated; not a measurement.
{"formula": "Al4Sb3As", "space_group": "P-43m", "property": "core-level shift in X-ray photoemission", "of": {"line": "Sb 3d", "reference": "antimony, in space group 166"}, "method": {"name": "r²SCAN without spin–orbit coupling, with a core electron taken out of one atom in a supercell of 32 atoms, and the valence electrons relaxed (ΔSCF). Our own script subtracts the reference crystal's result", "program": "VASP 6.6.1, with our DFT code and pydefect 0.10.1 for a charged supercell's images", "known_error": "In our tests on 31 lines of mostly covalent crystals with a gap and no oxygen or halogen, it missed the measured shifts by 0.3 eV on average, usually too high, and by about 0.9 in diamond, AlN and ZnS, while in ionic oxides most shifts were about 1 eV too high."}, "notes": ["The hole leaves the supercell charged. The screening part includes a correction of +0.22 eV for its periodic images, with the electrons' permittivity of 9.8 that our DFT code gives in r²SCAN.", "Counted from the valence band's top, as the known error's measurements of such crystals are too, a shift tells as much of that top as of the atom's charge. Counted from the Fermi level, as most spectra are, the line would lie higher by up to that top's real distance from the conduction band. The top is r²SCAN's, whose error differs between kinds of state, so a small shift between two crystals with unlike tops may be the functional's.", "If the valence band's top is mainly of the p states of Sb, spin–orbit coupling would raise it, and the shift with it, by tenths of an eV.", "A positive shift is a higher binding energy than the reference's. The initial-state part is from the level's depth in the ground state, and the screening part is positive where the hole is screened less well than in the reference. Satellites, vibrations and surfaces are left out.", "The level's depth is from the crystal's own cell, and the screening part from two runs of the supercell with the same settings, with the hole and without. There the hole's atom is a species of its own, and the others may have softer PAW files.", "The reference was calculated at its measured structure.", "The remaining notes are on the crystal's structure and ground state.", "Without spin–orbit coupling, a narrow gap in r²SCAN+rVV10 of a compound of Sb, Te, Hg or Tl can be too wide as well as too narrow.", "With spin–orbit coupling a gap in r²SCAN+rVV10 is usually too narrow, so it needn't be nearer the real one than the gap without."], "structure": {"cell": {"a": 6.035}, "sites": [["Al", "4e", 0.2402, 0.2402, 0.2402], ["Sb", "3c", 0, 0.5, 0.5], ["As", "1a", 0, 0, 0]], "relaxed_in": "r²SCAN+rVV10", "starting_structure": "an ordered model of a disordered alloy, made by putting other elements into a structure from the Materials Project or the Crystallography Open Database and relaxing it with the learned potential PET-OMat"}, "values": {"binding_energy_from_the_valence_band_top_eV": 527.25, "binding_energy_shift_eV": -0.95, "initial_state_part_eV": -1.53, "screening_part_eV": 0.58, "counted_from": "the valence band's top", "reference_counted_from": "the Fermi level"}, "ground_state": {"method": "r²SCAN+rVV10", "program": "our DFT code", "energy_above_hull_meV_per_atom": 25, "magnetic_order": "none"}, "run_times": {"this_property": ["Our DFT code, r²SCAN DFPT permittivity and Born charges with their ground state (8 atoms, 128 k-points, 432-point k-mesh for the density and further k-points of its own for the field's response): 31 s on 16 vCPUs (AMD EPYC).", "pydefect, image-charge correction: 2 s on 4 vCPUs (AMD EPYC).", "Its runs, timed or not, include those on its reference."]}}